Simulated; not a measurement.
{"formula": "Hf6GeBi2", "space_group": "P-62m", "property": "optical response and colour of a metal", "method": {"name": "r²SCAN", "program": "dft", "known_error": "In our tests on 21 metals, its reflectance near 633 nm missed the measured one by 4 percentage points in the median, but by 19 to 28 in copper, TiN and AuAl₂, and in an earlier test by 38 in VN."}, "notes": ["The spectrum is that of independent particles, without local fields or spin–orbit coupling. The free electrons' damping isn't calculated, but taken as 0.1 eV. The transitions between bands are smeared by 0.1 eV, and their lifetimes, which would smooth peaks and dips, are left out.", "A reflectance is a flat surface's at normal incidence, and the colour is that of its mirror reflection in daylight. They and ε are means over polarisations. The film is free-standing and has that mean ε, and the sunlight is AM1.5G. The sphere is far smaller than the wavelength, and a value for a range is a mean over photon energy. The dip is the lowest clear local minimum from 390 to 750 nm, and its place is only rough.", "The lowest plasmon is taken as the first energy at which ε₁ rises through zero with an ε₂ under 2, or under 5 if that zero is sharp. The strongest peak of energy loss can lie far higher. Over 8 eV ε₁ often grazes zero, so the plasmon can be many eV wide, and another zero could have counted. Its energy hasn't been tested against measurement."], "values": {"unscreened_plasma_energy_of_free_electrons_eV": 1.91, "polarisation_of_plasmon_and_onset": "none, as they are those of the mean ε", "lowest_plasmon_eV": 17.51, "interband_onset_eV": null, "reflectance_percent": {"450 nm": 46, "550 nm": 61, "633 nm": 57, "650 nm": 56}, "permittivity_at_633_nm": {"ε1": 6.4, "ε2": 30}, "dip_in_reflectance": {"wavelength_nm": 410, "reflectance_percent": 33}, "interband_ε2": {"0.5 eV": 29, "0.75 eV": 35, "1 eV": 32, "1.25 eV": 33, "1.5 eV": 29, "2 eV": 30, "3 eV": 8.2, "5 eV": 8.3}, "colour_CIELAB": {"L*": 82, "a*": -8, "b*": 13, "C*": 15}, "sunlight_absorbed_by_an_opaque_piece_percent": 45, "daylight_through_a_10_nm_film_percent": 18, "width_of_hyperbolic_range_eV": 0.0, "absorption_of_a_small_sphere_in_water_um2_per_um3": {"400 to 700 nm": 16, "700 to 1350 nm": 3.7}, "mean_interband_ε2_from_800_to_2500_nm": 32}, "structure": {"cell": {"a": 7.583, "c": 3.939}, "sites": [["Hf", "3f", 0.3882, 0, 0], ["Hf", "3g", 0.7608, 0, 0.5], ["Ge", "1a", 0, 0, 0], ["Bi", "2d", "1/3", "2/3", 0.5]], "relaxed_in": "r²SCAN", "starting_structure": "a calculated one from the Open Quantum Materials Database"}, "ground_state": {"method": "r²SCAN", "program": "dft", "energy_above_hull_meV_per_atom": 18, "magnetic_order": "none"}, "notes_on_the_results": {"notes": ["The free electrons' plasma energy is 1.91 eV (1.9 across c and 2.0 along c). The mean ε₁ first rises through zero at 0.23 eV, but with an ε₂ of 76 that is too damped to count as a plasmon. The lowest zero that is sharp, or has little loss, is the plasmon at 17.51 eV.", "Up to 8 eV, the mean ε₂ of the transitions between bands has local peaks of 19 at 4.1 eV and 11 at 7.2 eV. It is already over 1 at 0.3 eV, the lowest energy that is looked at, so no onset is given. A clear window, in which it stays under 1 just above the plasmon, is looked for only where the plasmon lies under 5 eV.", "At 633 nm, depending on the polarisation, it reflects 59% across c and 55% along c, a contrast of 4 points.", "Between 0.5 and 5 eV, a small sphere of it in water absorbs with its most prominent peak at 2.84 eV, where its cross-section for each volume is 31 μm² per μm³ and ε is −0.88 + 7.7i for the polarisation that absorbs most. By 5 eV that cross-section has risen further, to 60. The sphere's plasmon needs ε₁ near −3.5 and a small ε₂.", "From 2.63 eV to 2.87 eV, ε₁ is negative for one polarisation and positive for another, and that is the widest of several such stretches. But to count as hyperbolic it has to be larger in size than ε₂ in both, and no such range is 0.05 eV wide. Within that stretch it comes nearest at 2.83 eV, where ε is −1.1 + 7.8i across c and 1.7 + 12i along c."]}, "run_times": {"this_property": ["r²SCAN single point with independent-particle optics (9 atoms, 396 k-points, 187 bands, k·p interpolation between the k-points): 2.6 min on 4 vCPUs (Intel Xeon)."]}}